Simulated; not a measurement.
{"formula": "Y3Cu4Zn2", "space_group": "Amm2", "property": "optical response and colour of a metal", "method": {"name": "r²SCAN", "program": "dft", "known_error": "In our tests on 21 metals, its reflectance near 633 nm missed the measured one by 4 percentage points in the median, but by 19 to 28 in copper, TiN and AuAl₂, and in an earlier test by 38 in VN."}, "notes": ["The spectrum is that of independent particles, without local fields or spin–orbit coupling. The free electrons' damping isn't calculated, but taken as 0.1 eV. The transitions between bands are smeared by 0.1 eV, and their lifetimes, which would smooth peaks and dips, are left out.", "A reflectance is a flat surface's at normal incidence, and the colour is that of its mirror reflection in daylight. They and ε are means over polarisations. The film is free-standing and has that mean ε, and the sunlight is AM1.5G. The sphere is far smaller than the wavelength, and a value for a range is a mean over photon energy. The dip is the lowest clear local minimum from 390 to 750 nm, and its place is only rough.", "r²SCAN puts the filled d bands of Cu too high, so any transitions from them begin too low, in a true metal by some tenths of an eV.", "The lowest plasmon is taken as the first energy at which ε₁ rises through zero with an ε₂ under 2, or under 5 if that zero is sharp. The strongest peak of energy loss can lie far higher. Over 8 eV ε₁ often grazes zero, so the plasmon can be many eV wide, and another zero could have counted. Its energy hasn't been tested against measurement."], "values": {"unscreened_plasma_energy_of_free_electrons_eV": 4.23, "least_unscreened_plasma_energy_over_polarisations_eV": 3.25, "polarisation_of_plasmon_and_onset": "along a", "lowest_plasmon_eV": 13.03, "interband_onset_eV": null, "reflectance_percent": {"450 nm": 53, "550 nm": 52, "633 nm": 48, "650 nm": 49}, "permittivity_at_633_nm": {"ε1": -1.2, "ε2": 12}, "dip_in_reflectance": {"wavelength_nm": 620, "reflectance_percent": 48}, "interband_ε2": {"0.5 eV": 91, "0.75 eV": 62, "1 eV": 31, "1.25 eV": 17, "1.5 eV": 15, "2 eV": 12, "3 eV": 9.9, "5 eV": 5.4}, "plasmonic_quality_−ε1/ε2_at_633_nm": 0.1, "colour_CIELAB": {"L*": 77, "a*": -3, "b*": -2, "C*": 4}, "sunlight_absorbed_by_an_opaque_piece_percent": 36, "daylight_through_a_10_nm_film_percent": 30, "width_of_hyperbolic_range_eV": 0.0, "absorption_of_a_small_sphere_in_water_um2_per_um3": {"400 to 700 nm": 22, "700 to 1350 nm": 6.0}, "mean_interband_ε2_from_800_to_2500_nm": 40}, "structure": {"cell": {"a": 3.84, "b": 12.182, "c": 7.022}, "sites": [["Y", "2a", 0, 0, 0], ["Y", "4d", 0, 0.2024, 0.3748], ["Cu", "2a", 0, 0, 0.5834], ["Cu", "2b", 0.5, 0, 0.3438], ["Cu", "4e", 0.5, 0.1673, 0.0793], ["Zn", "4e", 0.5, 0.1184, 0.7002]], "relaxed_in": "r²SCAN", "starting_structure": "a guess, made by putting other elements into another crystal's structure, and relaxing or resizing it with learned potentials"}, "ground_state": {"method": "r²SCAN", "program": "dft", "energy_above_hull_meV_per_atom": 24, "magnetic_order": "none"}, "notes_on_the_results": {"notes": ["The free electrons' plasma energy is 4.23 eV (5.6 along a, 3.5 along b and 3.2 along c). The plasmon is given for light polarised along a, where the crystal conducts best. That polarisation's ε₁ first rises through zero at 3.22 eV, but with an ε₂ of 6.7 that is too damped to count as a plasmon. The lowest zero that is sharp, or has little loss, is the plasmon at 13.03 eV.", "Up to 8 eV, the mean ε₂ of the transitions between bands has a local peak of 16 at 2.3 eV. For light polarised along a, the ε₂ of the transitions between bands is already over 1 at 0.3 eV, the lowest energy that is looked at, so no onset is given. A clear window, in which it stays under 1 just above the plasmon, is looked for only where the plasmon lies under 5 eV.", "At 633 nm, by axis, ε is −2.8 + 9.7i along a, 0.88 + 13i along b and −1.6 + 13i along c. Depending on the polarisation, it reflects 49% along a, 46% along b and 49% along c, a contrast of 4 points by the unrounded values.", "Between 0.5 and 5 eV, a small sphere of it in water absorbs with its most prominent peak at 1.84 eV, where its cross-section for each volume is 19 μm² per μm³ and ε is −5.4 + 7.4i for the polarisation that absorbs most. By 5 eV that cross-section has risen further, to 87. The sphere's plasmon needs ε₁ near −3.5 and a small ε₂.", "From 1.92 eV to 2.44 eV, ε₁ is negative for one polarisation and positive for another, and that is the widest of several such stretches. But to count as hyperbolic it has to be larger in size than ε₂ in both, and no such range is 0.05 eV wide. Within that stretch it comes nearest at 2.12 eV, where ε is −3.1 + 13i along a, 3.2 + 17i along b and 0.04 + 14i along c."]}, "run_times": {"this_property": ["r²SCAN single point with independent-particle optics (9 atoms, 360 k-points, 180-point k-mesh for the optics, 133 bands, k·p interpolation between the k-points): 1.8 min on 4 vCPUs (AMD EPYC)."]}}